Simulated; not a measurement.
{"formula": "PtS", "space_group": "P4_2/mmc", "property": "point defect", "of": {"defect": "interstitial Pt"}, "method": {"name": "r²SCAN supercell at one k-point, searched from several starting structures in PBEsol, corrected for its size, and set against HSE06's band edges", "program": "VASP 6.6.1, with our DFT code for the band edges and the permittivity, and pydefect 0.10.1 for the correction", "known_error": "This sort of defect wasn't checked systematically, but donors' levels deeper than 0.1 eV were 0.4 eV from measured ones on average, and anion vacancies' 0.6 eV; formation energies were 0.5 eV off for Schottky and Frenkel pairs, nearly all in halides, and a like calculation of neutral oxygen vacancies was 0.8 eV off."}, "notes": ["Charges from +4 to 0 were calculated, in a supercell of 48 atoms whose images lie 9.9 Å apart. There, at one k-point, VASP relaxed eleven defect structures with PBEsol, and then, with r²SCAN, the best at each charge that the defect held. A relaxation stops, often at its first step in the second functional, once it is predicted to gain under 4 meV more in the first or 8 meV in the second, and that gain is counted. One that runs out of steps may have up to 50 meV left. The size correction (after Kumagai and Oba) uses a static permittivity of 12.3 to 16.5 by axis."], "caution": "Some of these results are doubtful; see the notes after them.", "values": {"host_band_gap_eV": 1.66, "stable_charges": [2, 1, 0], "further_charges_may_be_stable": true, "transition_levels": [{"charges": "+2/+1", "above_valence_band_eV": 0.46, "below_conduction_band_eV": 1.2}, {"charges": "+1/0", "above_valence_band_eV": 1.06, "below_conduction_band_eV": 0.59}], "formation_energy_with_fermi_level_at_valence_band_top_eV": {"+2": 2.42, "+1": 2.88, "0": 3.94}, "formation_energy_with_fermi_level_in_mid_gap_eV": 3.7, "growth_for_these_energies": {"favours_the_defect": "most", "chemical_potentials_from_elements_at_0_K_eV": {"Pt": 0.0}, "in_equilibrium_with": ["elemental Pt"]}, "opposite_growth": {"chemical_potentials_from_elements_at_0_K_eV": {"Pt": -0.83}, "in_equilibrium_with": ["solid PtS₂ from the Materials Project"], "adds_to_formation_energy_eV": 0.83}, "unpaired_electrons": {"+2": 0, "+1": 1, "0": 0}, "capture_of_a_carrier": {"charge_before": 0, "captures": "hole", "zero_phonon_line_eV": 1.06, "relaxation_energy_eV": 0.06, "mean_phonon_energy_meV": null, "huang_rhys_factor": null, "classical_barrier_to_nonradiative_capture_eV": null, "emission_peak_if_radiative_eV": 1.01, "emission_width_at_300_K_eV": 0.13}}, "structure": {"cell": {"a": 3.495, "c": 6.112}, "sites": [["Pt", "2c", 0, 0.5, 0], ["S", "2e", 0, 0, 0.25]], "relaxed_in": "r²SCAN", "starting_structure": "a measured one from the Crystallography Open Database"}, "ground_state": {"method": "r²SCAN", "program": "our DFT code", "energy_above_hull_meV_per_atom": 0, "magnetic_order": "none"}, "notes_on_the_results": {"notes": ["Aligned by the mean electrostatic potential, HSE06's valence-band top lies 0.54 eV below r²SCAN's, and its conduction-band bottom 0.42 eV above r²SCAN's, whose gap is 0.70 eV with the supercell's settings. These values leave out spin–orbit coupling, which narrows the ground state's gap by 0.09 eV. Unless it is said below, a deep level stays put while those edges move, so its depth changes by that edge's shift.", "At a charge of +2, it has 4 S at 2.46 Å and 4 Pt at 2.64 Å. At a charge of +1, with one unpaired electron and 35% of the atoms' spin on one Pt, it has 4 S at 2.45 Å and 4 Pt at 2.67 Å. At a charge of 0, it has 4 S at 2.44 Å and 4 Pt at 2.68 to 2.72 Å.", "At a charge of 0 the defect can capture a hole from the valence-band top, which frees 1.06 eV. The atoms then move, by 1.4 amu^½ Å in mass-weighted distance, and give 0.06 eV to phonons, so the emission peaks at 1.01 eV. They relax too little within the cell for the phonons' energy to be told from noise, but by a classical estimate the band is 0.13 eV wide at half its height at 300 K. As it came, that energy is 31 meV, for a Huang–Rhys factor of 1.9, which is only for information. The two states' parabolas cross 4.3 eV up, which is the classical barrier to capture without light. Any error in HSE06's gap passes into these energies. With so little relaxation the barrier can't be told from noise either. In our tests in GaN, this method's emission peaks were 0.15 to 0.9 eV too low.", "Where Pt has a partly filled d or f shell, its levels are less sure, since r²SCAN misplaces such a shell. No run was made at a negative charge, since the search stops where PBEsol shows no level of the defect's own for more electrons, so such a state isn't ruled out.", "These numbers aren't settled, and are only for information. With the Fermi level at the valence-band top, the formation energy came out at 2.50 eV at a charge of +3.", "With the Fermi level at the valence-band top, the formation energy is 4.42 eV at a charge of +4. By these runs that charge is never stable, and in a larger cell the defect may not keep it.", "The level (+2/+1) lies inside r²SCAN's own valence band, and would leave the gap if it moved with that edge to HSE06's. Each charge's spin was chosen in PBEsol, at a k-point that splits degenerate levels, so a higher one may be the true one. Only the nearest neighbours are listed, so longer bonds may be left out.", "The remaining notes are on the crystal's structure and ground state.", "Learned potentials relaxed some other structures of this formula and put them higher, and DFT didn't calculate them, so one may still be lower.", "At its size, the gap in r²SCAN is typically 20 to 40% too narrow, by our tests, and can be under half the real one."]}, "run_times": {"this_property": ["Our DFT code, r²SCAN single point (4 atoms, 128 k-points): 1 s on 4 vCPUs (AMD EPYC).", "Our DFT code, HSE06 single point with band energies (4 atoms, 216 k-points, bands at 2 k-points): 30 s on 16 vCPUs (AMD EPYC).", "Our DFT code, r²SCAN single point with band energies (4 atoms, 405 k-points, bands at 4 k-points): 3 s on 4 vCPUs (AMD EPYC).", "Our DFT code, r²SCAN DFPT Γ-point phonons, permittivity and Born charges with their ground state (4 atoms, 486 k-points, 800-point k-mesh for the field's response in a reduced basis): 63 s on 16 vCPUs (AMD EPYC).", "pydefect, finite-size charge corrections, 14 runs: 2 s each on 4 vCPUs (Intel Xeon), summing to 28 s.", "Its runs, timed or not, include those on the perfect crystal, and any on an element, but not those behind its hull of competing phases."]}}